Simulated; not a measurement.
{"material": "Two layers of PtS₂, antiparallel, under a vertical pressure of 1 GPa", "series": ["Two layers of PtS₂, antiparallel: the vertical pressure changes"], "method": "Plane-wave PAW DFT in VASP, with static nuclei and a dipole correction, for a free-standing stack. It's relaxed in r²SCAN+rVV10 at 400 eV and 12×12 k-points, and again in each of rev-vdW-DF2, optB86b-vdW and LDA, on that method's own lattice. The lattice is the lone layer's. HSE06-D3(BJ) gives single points on the r²SCAN+rVV10 structures, at 350 eV and 9×9 k-points. Levels are generalised Kohn–Sham ones, on the mesh and the lines of symmetry, or for HSE06 on its mesh and at the main method's edges and valleys. Spin–orbit coupling is left out unless it's named, and starts with spin were tried in r²SCAN+rVV10. Each layer's type of structure is assumed, and it may never have been made in that form. The whole upper layer is shifted along the cell's long diagonal, and at each shift only its mean place in the plane is held. Each stacking keeps its symmetry, which in the hollows is threefold. Barriers and stresses are read from a Fourier series through those energies and slopes. The pressure is a constant force on the outermost atoms, whose work the energies include. Real bilayers switch by moving their walls, so the barrier gives no coercive field. The FFT grids are set by hand, so that compared runs share them, and VASP warns wherever one is under its accurate size.", "definitions": "In the eclipsed stacking the facing anions lie over each other, and the hollow ones are a third and two thirds of the cell's long diagonal from it. A stacking's letters are its planes' sites from the bottom, with capitals for the anions and a space between layers. Two layers are parallel if the sites run the same way from the first plane of each to its second. The binding energy is against the layers alone on the same lattice, per area of one interface, and a spacing is between the facing planes of atoms. The potential's step is the electrostatic potential in the vacuum above less that below, and so is positive where the dipole points up. An electron's vacuum level is that much higher below than above. The polarisation is the dipole per area, which is ε₀ times the step. The moved electrons are those that cross the middle of a gap as the layers are put together.", "known_errors": ["Against measurements, r²SCAN+rVV10's mean absolute error, as a share of their mean, is 16% for the steps of BN's and four dichalcogenides' parallel stacks of 2 to 6 layers (chiefly Wang et al., arXiv:2108.07659, and Cao et al., arXiv:2407.20303; 14 values, mostly too low; 18% in changes between like cases, with 13 of 16 the right way; mark met); 2.8% for a BN bilayer's steps up to 1.7 GPa (arXiv:2609.30491; 5 values, mostly too high; 13% in changes between like cases, with 10 of 10 the right way; mark met); 6% for the splittings at K between the layers of WSe₂ (2 values; 36% in changes between like cases, with 1 of 1 the right way; mark met); 7% for bilayers' shear modes (10 values, mostly too low; 29% in changes between like cases, with 4 of 4 the right way; mark met); 6% for their breathing modes (7 values, mostly too low; 48% in changes between like cases, with 5 of 5 the right way; mark met); 51% for a shear wall's width in WS₂ (Weston et al., arXiv:1911.12664, who don't define it; 1 value, too high; mark missed); 0.3% for hexagonal layers' lattice constants, against their bulk crystals' (11 values, mostly too high; 2.2% in changes between like cases, with 53 of 53 the right way; mark met); 1.6% for the distances between layers' middles, against their bulk crystals' (13 values, mostly too high; 3.4% in changes between like cases, with 67 of 67 the right way; mark met). The marks are our own, and were set beforehand.", "Barriers and binding energies weren't checked against measurements. In an early sample of these bilayers, the bridge's energy differs from the RPA's by 6% (40 cases, and 30% at worst) in r²SCAN+rVV10, and by 77% (40 cases, mostly above, and 124% at worst) in HSE06-D3(BJ). Neither the RPA nor HSE06-D3(BJ) has its own spacings, on which that energy depends steeply.", "The LDA has no long-range dispersion. Its binding energies in an early sample of bilayers differ from r²SCAN+rVV10's by 34% (144 cases, mostly below, and 50% at worst).", "In an early sample, Quantum ESPRESSO differs from VASP by 7% (47 cases, mostly below, and at worst −9.9 against +1.9 mV) in the step, and 11% (56 cases, mostly below, and 18% at worst) in the bridge's energy. Each such percentage is the sum of the differences' sizes over the sum of the values'. A later case can differ by more than the sample's worst.", "A Janus layer's own step differs between the codes through Quantum ESPRESSO's potentials, which were made for PBE. In one MoSSe layer its step is 11% under VASP's with PseudoDojo's and 5% over with SG15's, while harder potentials move VASP's by under 2%.", "Band edges and gaps weren't checked against measurements. These methods' gaps, HSE06's included, are usually under a free layer's quasiparticle gap."], "layers_from_the_bottom": [{"layer": "PtS₂", "structure": "octahedral (T)", "r²SCAN+rVV10": {"own_lattice_constant_A": 3.527, "strain_percent": 0.0, "size_of_its_own_step_V": 0.0}}], "symmetry": "The two hollow stackings are each other's mirror images, with the same energy and opposite dipoles. So only the first is listed, and the bridge and the eclipsed stacking have no vertical dipole.", "lattice_constant_A": {"r²SCAN+rVV10": 3.527, "rev-vdW-DF2": 3.547, "optB86b-vdW": 3.544, "LDA": 3.519}, "stackings": {"first hollow": {"sites": "AbC AcB", "spacing_A": {"r²SCAN+rVV10": 2.785, "rev-vdW-DF2": 2.671, "optB86b-vdW": 2.68, "LDA": 2.532}, "potential's_step_mV": {"r²SCAN+rVV10": 117.7, "rev-vdW-DF2": 123.4, "optB86b-vdW": 121.3, "LDA": 155.7, "HSE06-D3(BJ)": 115.7}, "upward_force_left_on_the_upper_layer_eV_per_A_per_cell": {"HSE06-D3(BJ)": -0.138}, "electrons_moved_up_1e12_per_cm2": {"r²SCAN+rVV10": [-4.31]}, "rise_of_the_mean_potential_at_the_atoms_between_the_layers_mV": {"r²SCAN+rVV10": 110.0, "rev-vdW-DF2": 113.8, "rev-vdW-DF2 with spin–orbit coupling": 117.1, "optB86b-vdW": 112.1, "LDA": 144.6, "HSE06": 109.0}, "shear_mode_of_rigid_layers_per_cm": {"r²SCAN+rVV10": 22.3, "rev-vdW-DF2": 23.4, "optB86b-vdW": 23.2, "LDA": 25.5}, "breathing_mode_of_rigid_layers_per_cm": {"r²SCAN+rVV10": 35.3, "rev-vdW-DF2": 36.8, "optB86b-vdW": 36.4, "LDA": 40.2}, "gap_eV": {"r²SCAN+rVV10": 1.269, "rev-vdW-DF2": 0.966, "rev-vdW-DF2 with spin–orbit coupling": 0.966, "optB86b-vdW": 0.992, "LDA": 0.859, "HSE06": 1.84}, "valence_and_conduction_edges_against_the_vacuum_above_eV": {"r²SCAN+rVV10": [-6.015, -4.746], "rev-vdW-DF2": [-5.887, -4.921], "rev-vdW-DF2 with spin–orbit coupling": [-5.864, -4.898], "optB86b-vdW": [-5.852, -4.86], "LDA": [-5.727, -4.868], "HSE06": [-6.32, -4.48]}, "their_places": {"r²SCAN+rVV10": ["0.25 of the way from Γ to K, with 55% and 45% on the layers from the bottom", "0.50 of the way from Γ to M, with 41% and 59% on the layers from the bottom"], "rev-vdW-DF2 with spin–orbit coupling": ["0.25 of the way from Γ to K, with 56% and 44% on the layers from the bottom", "0.50 of the way from Γ to M, with 37% and 63% on the layers from the bottom"], "HSE06": ["0.23 of the way from Γ to K, with 54% and 46% on the layers from the bottom", "0.50 of the way from Γ to M, with 41% and 59% on the layers from the bottom"]}}, "bridge": {"sites": "midway between the hollows", "energy_over_the_first_hollow_meV_per_cell": {"r²SCAN+rVV10": 31.32, "LDA": 39.34, "HSE06-D3(BJ)": 44.45}, "spacing_A": {"r²SCAN+rVV10": 2.91, "LDA": 2.662}, "upward_force_left_on_the_upper_layer_eV_per_A_per_cell": {"HSE06-D3(BJ)": -0.128}}, "eclipsed": {"sites": "AbC CbA", "energy_over_the_first_hollow_meV_per_cell": {"r²SCAN+rVV10": 151.29, "optB86b-vdW": 163.39, "LDA": 176.53, "HSE06-D3(BJ)": 223.2}, "spacing_A": {"r²SCAN+rVV10": 3.561, "rev-vdW-DF2": 3.487, "optB86b-vdW": 3.486, "LDA": 3.452}, "upward_force_left_on_the_upper_layer_eV_per_A_per_cell": {"HSE06-D3(BJ)": -0.106}}}, "sliding_between_the_hollows": {"change_in_the_step_from_the_first_to_the_second_mV": {"r²SCAN+rVV10": -235.4, "rev-vdW-DF2": -246.7, "optB86b-vdW": -242.6, "LDA": -311.3, "HSE06-D3(BJ)": -231.4}, "half_the_change_in_polarisation_pC_per_m": {"r²SCAN+rVV10": 1.042, "rev-vdW-DF2": 1.092, "optB86b-vdW": 1.074, "LDA": 1.378, "HSE06-D3(BJ)": 1.025}, "methods_agree_on_that_change's_sign": "yes", "barrier_from_the_lower_hollow_meV_per_cell": {"r²SCAN+rVV10": 31.32, "LDA": 39.34}, "barrier_from_the_lower_hollow_meV_per_A2": {"r²SCAN+rVV10": 2.906, "LDA": 3.669}, "largest_shear_stress_out_of_the_lower_hollow_MPa": {"r²SCAN+rVV10": 720.0, "optB86b-vdW": 770.0, "LDA": 916.0}}, "lone_wall_between_opposite_domains": {"model": "These are worked out from each method's sliding curve and the layer's stiffness, by the continuum Frenkel–Kontorova model of two flat sheets that share the strain, and not from a cell with a wall in it. A shear wall runs along the slip, and a tensile one across it. The width is the slip over its steepest gradient.", "layer's_C11_and_C12_N_per_m": {"r²SCAN+rVV10": [96.4, 26.7], "rev-vdW-DF2": [86.3, 23.8], "optB86b-vdW": [86.7, 24.2], "LDA": [89.9, 24.9]}, "shear_wall's_energy_eV_per_nm": {"r²SCAN+rVV10": 1.079, "rev-vdW-DF2": 1.073, "optB86b-vdW": 1.065, "LDA": 1.167}, "shear_wall's_width_nm": {"r²SCAN+rVV10": 2.79, "rev-vdW-DF2": 2.54, "optB86b-vdW": 2.56, "LDA": 2.39}, "tensile_wall's_energy_eV_per_nm": {"r²SCAN+rVV10": 1.794, "rev-vdW-DF2": 1.784, "optB86b-vdW": 1.773, "LDA": 1.941}, "tensile_wall's_width_nm": {"r²SCAN+rVV10": 4.63, "rev-vdW-DF2": 4.22, "optB86b-vdW": 4.26, "LDA": 3.97}}, "r²SCAN+rVV10_along_the_long_diagonal": {"shift_from_the_eclipsed_stacking_A": [0.0, 1.018, 2.036, 2.546, 3.055], "energy_meV_per_cell": [151.29, 98.17, 0.0, 17.83, 31.32], "spacing_A": [3.561, 3.246, 2.785, 2.853, 2.91], "potential's_step_mV": [0.0, 19.8, 117.7, 77.9, 0.0]}, "r²SCAN+rVV10_structure_in_the_first_hollow": {"cell_A": [[3.0547, -1.7636, 0.0], [3.0547, 1.7636, 0.0], [0.0, 0.0, 23.0]], "fractional_positions": {"S": "0.0000 0.0000 0.3314; 0.6667 0.6667 0.4394; 0.0000 0.0000 0.5605; 0.3333 0.3333 0.6686", "Pt": "0.3333 0.3333 0.3856; 0.6667 0.6667 0.6145"}}, "run_times": ["r²SCAN+rVV10 relaxation in VASP, 7 runs (3 to 6 atoms): 50 to 481 s each on 8 vCPUs (AMD EPYC, Intel Xeon).", "r²SCAN+rVV10 relaxation in VASP, 4 runs (6 atoms): 357 to 482 s each on 16 vCPUs (AMD EPYC, Intel Xeon).", "r²SCAN+rVV10 single point and bands in VASP (6 atoms): 176 s on 16 vCPUs (AMD EPYC).", "r²SCAN+rVV10 single points in VASP (6 atoms): 446 s on 8 vCPUs (Intel Xeon).", "rev-vdW-DF2 relaxation in VASP, 9 runs (3 to 6 atoms): 31 to 446 s each on 8 vCPUs (AMD EPYC, Intel Xeon).", "rev-vdW-DF2 single point and bands in VASP (6 atoms): 69 s on 8 vCPUs (AMD EPYC).", "rev-vdW-DF2 single point and bands with spin–orbit coupling in VASP (6 atoms): 277 s on 16 vCPUs (Intel Xeon).", "rev-vdW-DF2 single points in VASP (6 atoms): 310 s on 8 vCPUs (AMD EPYC).", "optB86b-vdW relaxation in VASP, 9 runs (3 to 6 atoms): 22 to 621 s each on 8 vCPUs (AMD EPYC, Intel Xeon).", "optB86b-vdW single point and bands in VASP (6 atoms): 76 s on 8 vCPUs (Intel Xeon).", "optB86b-vdW single points in VASP (6 atoms): 227 s on 8 vCPUs (Intel Xeon).", "LDA relaxation in VASP, 9 runs (3 to 6 atoms): 10 to 571 s each on 8 vCPUs (AMD EPYC, Intel Xeon).", "LDA single point and bands in VASP (6 atoms): 142 s on 8 vCPUs (AMD EPYC).", "LDA single points in VASP (6 atoms): 116 s on 8 vCPUs (AMD EPYC).", "HSE06-D3(BJ) single point in VASP, 3 runs (6 atoms): 390 to 1,217 s each on 32 vCPUs (AMD EPYC, Intel Xeon).", "r²SCAN+rVV10 single points with spin in VASP (6 atoms): 414 s on 8 vCPUs (Intel Xeon).", "r²SCAN+rVV10 single points of the layers, together and alone, in VASP (6 atoms): 212 s on 8 vCPUs (AMD EPYC)."]}